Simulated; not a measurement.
{"property": "formation energy and charge levels of a defect in a 2D semiconductor or insulator", "host": "monolayer h-BN (honeycomb)", "formula": "BN", "defect": "an adatom of Al", "symbol": "Al_ad", "series": ["Adatoms on monolayer h-BN, with what is put in changing", "Monolayers with Al as an adatom, with the host changing"], "method": "Plane-wave PAW DFT in our DFT code, on a free-standing monolayer that repeats only in its plane, with no symmetry and no vibrations. r²SCAN+rVV10 made 83 rough relaxations in a cell of 50 sites at one k-point, from different sites, remade bonds, random moves and net spins, and from the lowest neutral shapes among 120 relaxations in the learned potential PET-MAD and in another. r²SCAN+rVV10 relaxed the lowest few at each charge in the main cell of 162 sites at Γ, and HSE06, which has no dispersion here, relaxed the lowest few of those, and each charge's shape at the next. r²SCAN+rVV10 also tried HSE06's lowest. rev-vdW-DF2 relaxed only r²SCAN+rVV10's lowest, or failing that HSE06's. Each of these three functionals has its own lattice, which is held. Forces were brought under 0.025 eV/Å. The charges from −2 to +2 were tried. The screened hybrid is a single point on HSE06's structure. It is r²SCAN with a share of exact exchange that follows the sheet's calculated screening, from 18% at short range to 100% at long range. Spin–orbit coupling is only in the values that name it, which are single points with any moment along the normal. Each listed charge's lowest state in the main cell was tested by our DFT code's search for lower electronic states. A charged cell is corrected to a lone defect by our own form of the dielectric-slab correction (after Komsa and others, Phys. Rev. X 4, 031044), with r²SCAN+rVV10's static polarisabilities and the far atoms' potentials.", "lab_check_and_known_error": "This kind missed its lab check for levels, sites and ionisation energies, and passed it for the type of doping. The levels were measured by tunnelling in Mo and W dichalcogenides on substrates, while these sheets are free, and are themselves uncertain by 0.1 to 0.35 eV. With spin–orbit shifts added, HSE06's one-electron levels missed 21 measured depths by 0.30 eV on average (14% of the gap, against a mark of 10%), mostly by being shallower, and ordered 87% of clearly different pairs rightly. Its charge transition levels missed 12 by 0.29 eV (15%), the screened hybrid's by 0.27 (14%), and both ordered only 55% rightly. HSE06 had the measured type of doping in 24 of 26 cases, and the site, shape or spin in 10 of 14, some of them measured on thicker crystals, and two hosts' ionisation energies missed by 3% on average. Before doubtful measurements were set aside those were 25 of 29, 10 of 15 and, for three hosts, 6%. No formation energy was checked against a measurement. In r²SCAN+rVV10, and mostly in Mo and W dichalcogenides, a cell about twice as large moved formation energies and levels by 0.02 eV on average (under 1% of the mean energy or gap), though a shallow carrier's can move by 0.2. In that functional VASP repeated 49 formation energies to 0.02 eV on average (0.7% of their mean size), and 99 levels to under 0.01 eV (0.3% of the gap). In 59 cases from across this kind, a search with three times the starts found an HSE06 state that was over 0.1 eV lower (4% of a typical gap) at 10 of 195 charges, by up to 0.85 eV, though at none in a Mo or W dichalcogenide.", "definitions": "A defect counts as named while its guests stay near their sites and no other atom leaves its own by most of a bond. Other defects of the same atoms, such as swaps, weren't searched in full. Charge transition levels are thermodynamic, between the lowest shapes and spins found at each charge, and include the weakly screened energy of charging a sheet in vacuum. Of the band gaps, only the screened hybrid's and G₀W₀'s have that energy too, so a level just beyond another method's edge (a negative depth) can be inside a free sheet's gap. The screened hybrid's depths can be a few tenths of an eV too large, as its gap is mostly wider than G₀W₀'s and lacks spin–orbit coupling. A substrate or a dielectric would narrow the gap, and make donors and acceptors shallower. A carrier spreads over the cell if its mean weight on the outer half of the atoms is over 60% of that on all. A charge that is only such a carrier isn't counted, and a method that doesn't hold a charge has no value for its levels. A defect that is positive at mid-gap acts as a donor, and one that is negative as an acceptor, while a neutral one may still be a deep trap. There two charges are given where a level lies within 0.1 eV, and a neutral defect's spread carrier counts as given up. The screening length is 2π times the in-plane polarisability. One-electron levels are Kohn–Sham eigenvalues above that method's valence band, aligned by the far atoms with no charge correction. They're among the ten bands on either side of the last filled one, less those that spread over the cell. Without spin or spin–orbit coupling each holds two electrons. HSE06's solid reservoirs have r²SCAN+rVV10's cells, which are scaled to its own minimum unless they hold layers, chains or molecules. In a limit that is rich in one of the host's elements, the monolayer sets the other's, and no further compound is considered. A method in which the monolayer is unstable against its elements has no such limits. Heights count from the bent sheet, and nearest atoms are in Å from the defect's middle, with z along the normal. Moments are Hirshfeld's. A small v is a vacancy.", "notes": ["The bottom of this sheet's conduction band is a weakly bound state near the vacuum level, so depths from it are less sure.", "Al_ad(-1) has another spin within 0.05 eV in HSE06, so its spin is undecided.", "Al_ad(-1) bends or strains the whole cell, so its energy depends on the cell's size.", "At the charge +2, r²SCAN+rVV10 didn't hold a further hole at the defect.", "At the charge -2, r²SCAN+rVV10 didn't hold a further electron at the defect."], "host_values": {"lattice_constants_Å": {"HSE06": [2.495], "r²SCAN+rVV10": [2.499], "rev-vdW-DF2": [2.509]}, "bonds_in_HSE06_Å": {"B–N": [1.44]}, "band_gap_eV": {"HSE06": 5.67, "screened hybrid": 7.72, "r²SCAN+rVV10": 5.21, "rev-vdW-DF2": 4.36, "r²SCAN+rVV10 with spin–orbit coupling": 5.21, "G₀W₀ from r²SCAN, on HSE06's structure": 7.34}, "valence_band_from_the_vacuum_eV": {"HSE06": -6.57, "screened hybrid": -7.85, "r²SCAN+rVV10": -6.04, "rev-vdW-DF2": -5.97, "r²SCAN+rVV10 with spin–orbit coupling": -6.04}, "static_screening_length_in_r²SCAN+rVV10_Å": 8.6, "formation_energy_eV_per_formula_unit": {"HSE06": -2.67, "r²SCAN+rVV10": -2.69, "rev-vdW-DF2": -2.55}}, "formation_energy_when_neutral_eV": {"from fcc Al": {"HSE06": 3.33, "r²SCAN+rVV10": 3.44, "rev-vdW-DF2": 3.03}}, "energy_released_as_the_free_neutral_atom_joins_the_sheet_eV": {"HSE06": 0.1, "r²SCAN+rVV10": 0.3, "rev-vdW-DF2": 0.32}, "charge_with_the_Fermi_level_at_mid_gap": {"HSE06": "0", "screened hybrid": "0", "r²SCAN+rVV10": "0", "rev-vdW-DF2": "0"}, "charges_stable_within_the_gap": {"HSE06": [1, 0, -1], "screened hybrid": [1, 0, -1]}, "charge_transition_levels": [{"transition": "(+1/0)", "from_the_vacuum_eV": {"HSE06": -4.08, "screened hybrid": -4.2, "r²SCAN+rVV10": -4.11, "rev-vdW-DF2": -4.17, "r²SCAN+rVV10 with spin–orbit coupling": -4.11}, "above_the_valence_band_eV": {"HSE06": 2.49, "screened hybrid": 3.65, "r²SCAN+rVV10": 1.93, "rev-vdW-DF2": 1.8, "r²SCAN+rVV10 with spin–orbit coupling": 1.93}, "below_the_conduction_band_eV": {"HSE06": 3.18, "screened hybrid": 4.07, "r²SCAN+rVV10": 3.27, "rev-vdW-DF2": 2.56, "r²SCAN+rVV10 with spin–orbit coupling": 3.27}}, {"transition": "(0/-1)", "from_the_vacuum_eV": {"HSE06": -1.17, "screened hybrid": -1.1, "r²SCAN+rVV10": -1.26, "rev-vdW-DF2": -1.54, "r²SCAN+rVV10 with spin–orbit coupling": -1.19}, "above_the_valence_band_eV": {"HSE06": 5.4, "screened hybrid": 6.75, "r²SCAN+rVV10": 4.78, "rev-vdW-DF2": 4.43, "r²SCAN+rVV10 with spin–orbit coupling": 4.85}, "below_the_conduction_band_eV": {"HSE06": 0.27, "screened hybrid": 0.97, "r²SCAN+rVV10": 0.43, "rev-vdW-DF2": -0.07, "r²SCAN+rVV10 with spin–orbit coupling": 0.35}}], "agreement_of_the_methods": "HSE06, r²SCAN+rVV10 and rev-vdW-DF2 agree on the sign of the formation energy from the elements, and span 0.41 eV, or 12% of the largest. HSE06, screened hybrid, r²SCAN+rVV10 and rev-vdW-DF2 agree on its charge at mid-gap. From the vacuum, the 4 functionals' (+1/0) levels span 0.12 eV, or 2% of HSE06's gap. From the vacuum, the 4 functionals' (0/-1) levels span 0.44 eV, or 8% of HSE06's gap.", "states": [{"charge": 1, "method": "HSE06", "net_spin_μB": 0, "structure": "One Al lies 2.18 Å from the sheet's middle plane, in a hollow, with 3 N at 2.56 Å and 3 B at 2.66 Å.", "Bader_charges_e": ["Al +0.89"], "one_electron_levels_in_the_gap_eV": {"HSE06": ["3.64 (×2): empty, 67% on Al, 18% on N, 14% on B", "4.70: empty, 53% on Al, 26% on B, 21% on N", "5.23 (×2): empty, 64% on B, 25% on N, 11% on Al", "5.54: empty, 53% on B, 41% on N, 7% on Al"], "r²SCAN+rVV10 with spin–orbit coupling": ["2.95 (×4): empty", "4.15 (×2): empty", "4.50 (×4): empty", "4.97 (×2): empty", "5.01 (×4): empty"]}, "charge_correction_eV": 0.94, "nearest_atoms": ["Al 0.00 0.00 2.27", "N 1.24 0.71 0.16", "N 0.00 -1.44 0.16", "N -1.24 0.71 0.15", "B 0.00 1.46 0.05", "B 1.27 -0.74 0.06", "B -1.27 -0.74 0.05"]}, {"charge": 0, "method": "HSE06", "net_spin_μB": 1, "structure": "One Al lies 2.89 Å from the sheet's middle plane, with 1 N at 2.85 Å and 2 B at 3.17 Å. No covalent bond's length joins the Al to the sheet.", "largest_moments_μB": ["Al 0.81"], "Bader_charges_e": ["Al +0.08"], "one_electron_levels_in_the_gap_eV": {"HSE06": ["3.37: up, filled, 81% on Al, 10% on N, 9% on B", "4.48: up, empty, 78% on Al, 11% on B, 11% on N", "5.09: up, empty, 76% on Al, 13% on N, 11% on B", "4.67: down, empty, 77% on Al, 12% on B, 12% on N", "5.29: down, empty, 64% on Al, 20% on B, 16% on N", "5.32: down, empty, 72% on Al, 15% on N, 13% on B"], "r²SCAN+rVV10 with spin–orbit coupling": ["3.04: filled", "3.77: empty", "3.87: empty", "4.62: empty", "4.67: empty", "4.83: empty"]}, "nearest_atoms": ["Al 0.00 0.00 2.96", "N -0.27 0.15 0.13", "B 0.98 0.88 0.08", "B -0.27 -1.30 0.08", "B -1.52 0.87 0.08"]}, {"charge": -1, "method": "HSE06", "net_spin_μB": 0, "structure": "One Al lies 2.48 Å from the sheet's middle plane, leaning from its nearest atom, with 1 B at 2.23 Å. The sheet bends by 0.5 Å across the cell.", "Bader_charges_e": ["Al +0.41"], "one_electron_levels_in_the_gap_eV": {"HSE06": ["0.32: filled, 85% on N, 14% on B", "0.48: filled, 84% on N, 16% on B", "1.18: filled, 64% on Al, 28% on N, 8% on B", "4.32: filled, 48% on Al, 35% on B, 17% on N", "5.63: empty, 57% on Al, 23% on B, 20% on N"], "r²SCAN+rVV10 with spin–orbit coupling": ["0.28 (×2): filled", "0.45 (×2): filled", "1.13 (×2): filled", "4.18 (×2): filled", "4.86 (×2): empty"]}, "charge_correction_eV": 1.0, "nearest_atoms": ["Al 0.00 0.00 2.92", "B 0.00 -0.95 0.91", "N 0.00 0.54 0.51", "B 1.23 1.24 0.34", "B -1.24 1.24 0.34"], "next_states_found": [{"higher_by_eV": {"HSE06": 0.04}, "net_spin_μB": 2, "structure": "One Al lies 2.64 Å from the sheet's middle plane, in line with a site of N along the normal, with 1 N at 2.57 Å and 3 B at 2.95 Å. The sheet bends by 0.2 Å across the cell."}]}], "lowest_neutral_shapes_of_the_search": [{"method": "r²SCAN+rVV10, roughly, in the small cell", "above_the_lowest_eV": 0.0, "net_spin_μB": 1, "structure": "One Al lies 2.73 Å from the sheet's middle plane, with 1 N at 2.68 Å and 2 B at 3.01 Å. No covalent bond's length joins the Al to the sheet."}, {"method": "r²SCAN+rVV10, roughly, in the small cell", "above_the_lowest_eV": 1.1, "net_spin_μB": 1, "structure": "One Al lies 1.85 Å from the sheet's middle plane, in line with a site of B along the normal, with 3 N at 2.25 (×2) and 2.27 Å and 1 B at 2.30 Å. The sheet bends by 0.1 Å across the cell."}], "run_times": ["r²SCAN+rVV10 single point in our DFT code (50 atoms): 9 s on 4 vCPUs (AMD EPYC).", "r²SCAN+rVV10 rough relaxations of the search, up to eight in turn, in our DFT code, 18 runs (51 atoms): 58 to 6,855 s each on 4 vCPUs (AMD EPYC, Intel Xeon).", "relaxations with a learned potential, and not DFT (51 atoms): 16 s on one shared H100.", "relaxations with the learned potential PET-MAD, and not DFT (51 atoms): 207 s on 16 vCPUs (AMD EPYC).", "r²SCAN+rVV10 single point in our DFT code, 5 runs (162 to 163 atoms): 28 to 114 s each on 16 vCPUs (AMD EPYC, Intel Xeon).", "r²SCAN+rVV10 relaxation in our DFT code, 9 runs (163 atoms): 50 to 3,358 s each on 16 vCPUs (AMD EPYC, Intel Xeon).", "HSE06 single point in our DFT code (162 atoms): 16 s on one H200.", "HSE06 relaxation in our DFT code (163 atoms): 15 s on one H100.", "HSE06 relaxation in our DFT code, 9 runs (163 atoms): 14 to 42 s each on one H200.", "HSE06 search for a lower electronic state in our DFT code, 2 runs (163 atoms): 27 to 79 s each on one H200.", "r²SCAN+rVV10 search for a lower electronic state in our DFT code, 5 runs (163 atoms): 123 to 850 s each on 16 vCPUs (AMD EPYC, Intel Xeon).", "screened hybrid single point in our DFT code (162 atoms): 33 s on one H200.", "screened hybrid single point with a search for a lower electronic state in our DFT code (163 atoms): 33 s on one H100.", "rev-vdW-DF2 single point in our DFT code (162 atoms): 27 s on 16 vCPUs (AMD EPYC).", "rev-vdW-DF2 relaxation with a search for a lower electronic state in our DFT code, 3 runs (163 atoms): 74 to 497 s each on 16 vCPUs (AMD EPYC, Intel Xeon).", "r²SCAN+rVV10 spin–orbit single point in our DFT code (162 atoms): 14 s on one H200.", "r²SCAN+rVV10 spin–orbit single point with a search for a lower electronic state in our DFT code, 2 runs (163 atoms): 10 to 28 s each on one H200.", "HSE06 search for a lower electronic state in our DFT code, 2 runs (163 atoms): 33 to 48 s each on one H100.", "screened hybrid single point with a search for a lower electronic state in our DFT code, 2 runs (163 atoms): 47 to 144 s each on one H200.", "r²SCAN+rVV10 spin–orbit single point with a search for a lower electronic state in our DFT code (163 atoms): 17 s on one H100."]}